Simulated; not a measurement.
{"step": "SiN(CH3)2* → N(CH3)2* + Si*", "face": "CoSi₂(110)", "about": "Part of a network of reactions for the thermal atomic layer deposition of CoSi2 on itself. The slab was cut from the crystal at rev-vdW-DF2's lattice (a = 5.349 Å), and is 7.6 Å thick, with its lowest 60% of atoms held and Co and Si outermost. In rev-vdW-DF2 its surface energy is 16% above that of the lowest face that was tried, (111), at chemical potentials midway between those of the film's equilibria with its two neighbouring solids. In rev-vdW-DF2's tests of this slab with Cl, CO and an adatom, a finer k-mesh than the energies' moved an energy of adsorption by up to 0.03 eV (1.8%), a wider cell (where the site was the same) by 0.02 eV (1.3%), and more held layers by 0.03 eV (1.8%), where the percentages are of those energies' mean size.", "method": "Plane-wave PAW DFT in our DFT code. rev-vdW-DF2 made the structures and vibrations, from starts that learned potentials proposed, and r²SCAN+rVV10, optB88-vdW and RPBE are single points on those structures. optB88-vdW is close kin to rev-vdW-DF2, so their agreement shows little, and RPBE has no dispersion, so it binds large fragments too weakly. A star marks what is adsorbed. Each fragment is alone in its cell on a clean face, where a film that grows is crowded and rough. Energies are electronic, with no zero-point energy unless they say so. The slab is Co30Si60, with its lowest 54 atoms held, in a cell of 1.21 nm² by 25 Å, with a dipole correction. Its k-mesh is 2×2 shifted for structures and 3×3 shifted for energies, which are extrapolated from a Gaussian smearing of 0.2 eV. Each energy had a search for lower electronic states. rev-vdW-DF2's also tested for a magnet, and the other methods have spin only where it found one. Wavenumbers are with the slab held still, so by the reduced mass the stretch of a bond to one of its atoms is too low, by up to about half where that atom is much the lighter. Reactants and products are each at their lowest found, and apart, from runs that aren't among those timed here. Atoms count as bonded within 1.22 times the sum of their covalent radii plus 0.1 Å, and hollows of different stacking aren't told apart.", "search": "The learned potential PET-MAD began 18 scans and 40 guesses with the bonds half made, and refined the lowest, which it also tried at 24 other places. Another learned potential climbed from 32 copies of the lowest tops. DFT tried 3 of the lowest paths, and a lower one may exist. Moves between sites and conformers are taken to be faster than the step. One calculator jumped between all these structures, which is the likely cause of any warning on its trajectory's energy.", "known_errors": ["Against 15 barriers of small molecules on Ru, Rh, Ir and NiAl, derived from measurements (three are those of functionals that match molecular beams, one of them RPBE), the mean absolute error was 0.41 eV (46% of the mean size) in rev-vdW-DF2, 0.50 (55%) in r²SCAN+rVV10, 0.35 (39%) in optB88-vdW and 0.16 (18%) in RPBE. On average rev-vdW-DF2 put the 7 from the gas 0.56 eV (77%) too low, the 5 splittings on the surface 0.29 eV (31%) too low and the 3 recombinations 0.28 eV (22%) too high. In rev-vdW-DF2, 29 differences between them of over 0.2 eV (0.87 on average) were 58% off, and 86% had the right sign. So rev-vdW-DF2 missed our pass mark (0.2 eV and 25%, with differences under 50% off and 85% right in sign). RPBE met it. Trends between faces are barely tested. No measured case had a halogen, a precursor or a large ligand, or was on Mo or a silicide.", "A random 162 steps were searched again on PET-MAD alone, about three times as hard and from another seed. In rev-vdW-DF2 its top was over 0.1 eV lower (about 14% of a typical barrier) in 24, and that much higher in 11. Only 10 of the lower ones were converged saddles that lead to the products, and those were at most 0.5 eV lower.", "As a test of the program alone, VASP made r²SCAN+rVV10 single points on the same structures for 1099 steps of smaller fragments without spin. Its barriers differed from our DFT code's by a mean 0.004 eV (0.6% of their mean size), and by at most 0.03."], "outcome": "The top is a saddle that was converged on DFT's forces, with a negative curvature along its mode. DFT relaxations from its two sides gave the structures before and after it. Those could stop at 0.05 eV/Å, so either may be a shelf and no true minimum.", "top_above_the_reactants_eV": {"rev-vdW-DF2": 1.02, "r²SCAN+rVV10": 1.17, "optB88-vdW": 0.94, "RPBE": 1.4, "range": "0.46 eV, 41% of their mean size (0.23 eV without RPBE)"}, "reaction_energy_eV": {"rev-vdW-DF2": 0.08, "r²SCAN+rVV10": 0.09, "optB88-vdW": -0.02, "RPBE": 0.49, "range": "0.51 eV, 300% of their mean size (0.11 eV without RPBE)", "signs": "too near zero to tell"}, "rates": {"about": "By transition-state theory, at kT/h over the highest in free energy of the top and the two sides, with no tunnelling, diffusion or count of equivalent paths. Where two fragments meet, a constant is per site, and is to be multiplied by both coverages. The adsorbate's atoms vibrate harmonically on a rigid slab, with imaginary modes and those under 50 cm⁻¹ raised to that, which understates the entropy of what is loosely bound.", "°C": [200, 300, 400], "forward": {"rev-vdW-DF2_zero_point_change_to_the_top_eV": -0.01, "rev-vdW-DF2_prefactor_over_the_top_at_300_°C_per_s": "2.7e+11", "log10_rate_constant_per_s": {"rev-vdW-DF2": [0.7, 2.6, 3.9], "r²SCAN+rVV10": [-0.9, 1.3, 2.8], "optB88-vdW": [1.5, 3.3, 4.5], "RPBE": [-3.3, -0.7, 1.1], "range": [4.8, 4.0, 3.4], "range_without_RPBE": [2.4, 2.0, 1.7]}}, "backward": {"rev-vdW-DF2_zero_point_change_to_the_top_eV": -0.03, "rev-vdW-DF2_prefactor_over_the_top_at_300_°C_per_s": "7.4e+12", "log10_rate_constant_per_s": {"rev-vdW-DF2": [3.1, 4.9, 6.1], "r²SCAN+rVV10": [1.7, 3.7, 5.1], "optB88-vdW": [2.9, 4.7, 5.9], "RPBE": [3.5, 5.2, 6.3], "range": [1.8, 1.5, 1.2], "range_without_RPBE": [1.4, 1.2, 1.0]}}}, "in_rev-vdW-DF2": {"apart": {"SiN(CH3)2*": "Si to 2 Co and 4 Si", "N(CH3)2*": "N to 2 Si", "Si*": "Si to 2 Co and 2 Si"}, "along_the_path": {"before": {"eV_against_the_top_on_the_structures_mesh": -0.06, "parting_N5–Si10_Å": 2.04, "bonded": "N to 1 Si; Si to 2 Co and 2 Si"}, "top": {"eV_against_the_top_on_the_structures_mesh": 0.0, "parting_N5–Si10_Å": 2.41, "bonded": "N to 1 Si; Si to 2 Co and 2 Si"}, "after": {"eV_against_the_top_on_the_structures_mesh": -0.83, "parting_N5–Si10_Å": 3.2, "bonded": "N to 2 Si; Si to 2 Co and 2 Si"}}, "at_the_top": {"bonds_to_the_slab_Å": {"N5–Si(s)": [1.86], "Si10–Si(s)": [2.36, 2.36], "Si10–Co(s)": [2.49, 2.49]}, "own_bonds_Å": {"C1–N5": 1.47, "N5–C6": 1.47}, "bader_charge_e": -0.32, "bader_charges_e": {"C1": 0.31, "N5": -1.35, "C6": 0.31, "Si10": 0.32}, "work_function_eV": {"clean": 5.09, "with_it": 4.62}, "d_band_centre_of_the_bonded_atoms_when_clean_eV": -1.17, "largest_move_of_a_slab_atom_Å": 0.28, "wavenumbers_cm-1": "187i 98 120 159 166 211 216 266 276 279 306 484 901 1022 1063 1104 1126 1209 1379 1399 1410 1417 1428 1435 2885 2889 2945 2949 3007 3008", "structure_Å": "C1 0.00 0.00 2.54; H2 -0.10 -0.98 2.06; H3 1.07 0.28 2.55; H4 -0.35 -0.08 3.59; N5 -0.81 1.00 1.84; C6 -0.81 2.28 2.55; H7 0.19 2.74 2.56; H8 -1.51 2.98 2.07; H9 -1.14 2.11 3.60; Si10 -3.08 0.19 1.80; Si(s) -1.51 0.76 0.13; Co(s) -3.60 1.92 0.08; Co(s) -2.40 -1.47 0.08; Si(s) -4.46 -0.29 -0.05"}}, "run_times": ["a search for a fragment's poses with the learned potential PET-MAD (100 atoms): 933 s on 16 vCPUs (Intel Xeon).", "a search for a step's saddles with the learned potential PET-MAD (100 atoms): 782 s on 16 vCPUs (Intel Xeon).", "rev-vdW-DF2 search for a saddle and its ends in our DFT code, with the learned potential PET-MAD choosing the steps, 2 runs (100 atoms): 825 to 1,109 s each on 16 vCPUs (Intel Xeon).", "rev-vdW-DF2 relaxation of a slab in our DFT code (90 atoms): 25 s on 16 vCPUs (AMD EPYC).", "rev-vdW-DF2 single point on a slab in our DFT code, with a search for lower electronic states, 3 runs (90 to 100 atoms): 59 to 470 s each on 16 vCPUs (AMD EPYC, Intel Xeon).", "r²SCAN+rVV10 single point on a slab in our DFT code, with a search for lower electronic states, 2 runs (90 to 100 atoms): 132 to 205 s each on 16 vCPUs (AMD EPYC, Intel Xeon).", "optB88-vdW single point on a slab in our DFT code, with a search for lower electronic states, 2 runs (90 to 100 atoms): 53 to 154 s each on 16 vCPUs (AMD EPYC, Intel Xeon).", "RPBE single point on a slab in our DFT code, with a search for lower electronic states, 2 runs (90 to 100 atoms): 38 to 97 s each on 16 vCPUs (AMD EPYC, Intel Xeon).", "searches for saddles and their ends with a learned potential, and not DFT (100 atoms): 22 s on one shared H100.", "rev-vdW-DF2 force constants of an adsorbate by finite differences in our DFT code, 2 runs (100 atoms): 492 to 817 s each on 16 vCPUs (AMD EPYC, Intel Xeon)."]}